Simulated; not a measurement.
{"formula": "Ti", "space_group": "P6_3/mmc", "property": "the elastic constants, and the bulk, shear and Young's moduli", "method": {"name": "small strains, starting from the crystal as relaxed in SCAN", "program": "VASP 6.6.1", "run_in": "SCAN", "as_run": ["VASP strained the relaxed crystal, in SCAN."], "in_general": "The cell is strained slightly along each independent direction, its atoms are relaxed, and the elastic constants are read from the stresses, in the ground state's own method and magnetic order. The moduli are Hill's means for a dense polycrystal at 0 K. They say how a perfect crystal gives at first, and nothing of when it yields or breaks. Our DFT code, VASP or ABINIT gives the forces and stresses, and our own scripts fit the constants to them. Outside our DFT code they also relax the atoms, and they correct VASP's stress for its cutoff."}, "notes": ["VASP strained the relaxed crystal, in SCAN."], "values": {"bulk_modulus_in_GPa": 118, "shear_modulus_in_GPa": 54, "Young's_modulus_in_GPa": 140}, "structure": {"cell": {"a": 2.928, "c": 4.626}, "sites": [["Ti", "2c", "1/3", "2/3", 0.25]], "relaxed_in": "SCAN", "starting_structure": "a measured one from the Crystallography Open Database"}, "notes_on_the_results": {"notes": ["Elastic constants in GPa (atoms relaxed under strains of about 2%, x along a and y in the plane of a and b): C₁₁ = 195, C₁₂ = 83.5, C₁₃ = 78.6, C₃₃ = 193, C₄₄ = 49.7.", "A polycrystal, by Hill's mean: bulk modulus 118 GPa, shear modulus 53.7 GPa, Young's modulus 140 GPa, Poisson's ratio 0.30."]}, "run_times": {"this_calculation": ["The learned potential PET-OMat, finite-difference Hessian to precondition DFT's relaxation, 4 runs (2 atoms): 1 to 16 s each on 4 vCPUs (AMD EPYC), summing to 32 s.", "VASP, SCAN relaxation in a fixed cell for the elastic constants, 2 runs (2 atoms, 14,112 k-points, 1 step): 63 to 77 s each on 16 vCPUs (AMD EPYC).", "VASP, SCAN relaxation in a fixed cell for the elastic constants, 2 runs (2 atoms, 14,112 k-points): 17 min (4 steps) and 19 min (6 steps) on 32 vCPUs (Intel Xeon).", "Together these used 20 vCPU-hours."]}}